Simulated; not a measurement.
{"formula": "Ag2HgGeS4", "space_group": "Pc", "property": "point defect", "of": {"defect": "interstitial H"}, "method": {"name": "r²SCAN supercell at one k-point, searched from several starting structures in PBEsol, corrected for its size, and set against HSE06's band edges", "program": "VASP 6.6.1, with our DFT code for the band edges and the permittivity, and pydefect 0.10.1 for the correction", "known_error": "Hydrogen's levels were 0.07 eV from measured ones on average in eight semiconductors; formation energies were 0.5 eV off for Schottky and Frenkel pairs, nearly all in halides, and a like calculation of neutral oxygen vacancies was 0.8 eV off."}, "notes": ["Charges from +1 to −1 were calculated, in a supercell of 48 atoms whose images lie 9.6 Å apart. There, at one mean-value k-point, away from Γ, VASP relaxed twelve defect structures with PBEsol, and then, with r²SCAN, the best at each charge that the defect held. A relaxation stops, often at its first step in the second functional, once it is predicted to gain under 4 meV more in the first or 8 meV in the second, and that gain is counted. One that runs out of steps may have up to 50 meV left. The size correction (after Kumagai and Oba) uses a static permittivity of 12.0 to 13.4 by axis.", "H₂ is taken as no richer than at 1000 K and 1 bar, and all else is at 0 K. Steam and hydrogen's other gaseous compounds are counted only as solids at 0 K, so in a crystal that hydrogen reduces easily the true formation energy is higher.", "Only its likeliest places were calculated, so a lower one may have been missed. Only the nearest neighbours are listed, so longer bonds may be left out.", "The remaining notes are on the crystal's structure and ground state.", "r²SCAN puts Cu's and Ag's filled d levels too high, so such a compound's gap is typically 0.6 to 1.1 eV too narrow, and can close."], "values": {"host_band_gap_eV": 1.54, "stable_charges": [1, 0], "transition_levels": [{"charges": "+1/0", "above_valence_band_eV": 1.52, "below_conduction_band_eV": 0.01, "kind": "shallow donor"}], "formation_energy_with_fermi_level_at_valence_band_top_eV": {"+1": 0.02, "0": 1.54, "-1": 3.34}, "formation_energy_with_fermi_level_in_mid_gap_eV": 0.79, "growth_for_these_energies": {"favours_the_defect": "most", "chemical_potentials_from_elements_at_0_K_eV": {"H": -0.71}, "in_equilibrium_with": ["H₂ gas at 1000 K and 1 bar"]}}, "structure": {"cell": {"a": 6.661, "b": 6.928, "c": 10.405, "beta": 129.46}, "sites": [["Ag", "2a", 0, 0.1512, 0], ["Ag", "2a", 0.2283, 0.317, 0.7537], ["Hg", "2a", 0.7211, 0.3116, 0.2383], ["Ge", "2a", 0.491, 0.1822, 0.4975], ["S", "2a", 0.1596, 0.1835, 0.5001], ["S", "2a", 0.3676, 0.3322, 0.267], ["S", "2a", 0.6081, 0.1179, 0.9922], ["S", "2a", 0.8278, 0.3295, 0.7285]], "relaxed_in": "r²SCAN", "starting_structure": "a calculated one from the Materials Project"}, "ground_state": {"method": "r²SCAN", "program": "our DFT code", "energy_above_hull_meV_per_atom": 0, "magnetic_order": "none"}, "notes_on_the_results": {"notes": ["Aligned by the mean electrostatic potential, HSE06's valence-band top lies 0.44 eV below r²SCAN's, and its conduction-band bottom 0.23 eV above r²SCAN's, whose gap is 0.86 eV with the supercell's settings. These values leave out spin–orbit coupling, which narrows the ground state's gap by 0.02 eV. Unless it is said below, a deep level stays put while those edges move, so its depth changes by that edge's shift.", "The level (+1/0) is shallow: no deeper state of its electron was found by a search that began in PBEsol, and a hydrogen-like model with a calculated band mass of 0.15 free-electron masses binds it by roughly 0.013 eV. No negative state was found to be stable in the gap (though the crossing (+1/−1) lies only 0.12 eV inside the conduction band).", "At a charge of +1, it has 1 S at 1.36 Å, and one Ag atom has moved 0.9 Å away from it.", "At a charge of −1 it or the atoms near it can rearrange, but the best such structure that was found misses being stable by 0.26 eV where it comes nearest: it has 1 Ge at 1.57 Å, and one Ge atom has moved 0.8 Å towards it."]}, "run_times": {"this_property": ["Our DFT code, HSE06 single point with band energies (16 atoms, 54 k-points, bands at 1 k-point): 2.2 min on 32 vCPUs (AMD EPYC).", "Our DFT code, r²SCAN single point with band energies (16 atoms, 54 k-points, bands at 4 k-points): 20 s on 4 vCPUs (AMD EPYC 9R45).", "Our DFT code, r²SCAN DFPT Γ-point phonons, permittivity and Born charges with their ground state (16 atoms, 72 k-points, 294-point k-mesh for the density and further k-points of its own for the field's response): 9.4 min on 16 vCPUs (Intel Xeon).", "pydefect, finite-size charge corrections, 15 runs: 2 to 3 s each on 4 vCPUs (AMD EPYC), summing to 32 s.", "Its runs, timed or not, include those on the perfect crystal, and any on an element, but not those behind its hull of competing phases."]}}